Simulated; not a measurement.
{"formula": "La3(TeO6)(BO3)", "space_group": "P6_3", "property": "lattice thermal conductivity", "of": {"temperature_K": 600}, "method": {"name": "the phonons' Boltzmann equation with three-phonon, four-phonon and isotope scattering, and wave-like tunnelling between branches, on forces from r²SCAN", "program": "The DFT code, phono3py 4.13 and FourPhonon 1.3, with our own scripts for the force constants", "known_error": "In our test of r²SCAN near 300 K on 7 crystals with such strongly damped phonons, it was typically a factor of 1.4 from the measured value, and mostly too low."}, "notes": ["The crystal is taken as perfectly ordered, and any mixing of its elements on one kind of site, as in a solid solution, would usually lower the conductivity, and greatly if their masses differ widely.", "The conductivity is a mean over directions, for the perfect lattice as it is at 0 K, whether or not that survives to this temperature.", "The force constants were fitted to the forces in 50 randomly displaced supercells, with Born charges found by perturbation theory with r²SCAN.", "The strongest bonds set the cubic forces' share, which says little of a loosely held atom.", "The carriers' medians are weighted by the heat that each mode carries, and that of the free path needn't be the product of the other two. These medians follow whichever modes still carry the heat, so more scattering can raise them.", "Branches are counted from the lowest at each wavevector.", "The phonons' mesh has 225 wavevectors, and a listed mode's share of the heat is that of all its equivalent wavevectors together. The modes nearest Γ also stand for the longer waves that the mesh misses, so their shares, and those of the lowest frequencies, depend on the mesh.", "Tunnelling between branches is in the conductivity, and is left out of the shares of the heat and of the medians.", "An element's sites are numbered in the order in which the structure lists them.", "Wavevectors q are in the reciprocal axes of the conventional cell.", "The values leave out spin–orbit coupling.", "The remaining notes are on the crystal's structure and ground state.", "The gap in r²SCAN is typically 20 to 30% too narrow, by our tests."], "caution": "Some of these results are doubtful; see the notes after them.", "structure": {"cell": {"a": 8.929, "c": 5.685}, "sites": [["La", "6c", 0.0729, 0.3523, 0], ["B", "2a", 0, 0, 0.334], ["Te", "2b", "1/3", "2/3", 0.4588], ["O", "6c", 0.0393, 0.1697, 0.3414], ["O", "6c", 0.1365, 0.605, 0.25], ["O", "6c", 0.2236, 0.7579, 0.6541]], "relaxed_in": "r²SCAN", "starting_structure": "a guess, made by putting other elements into another crystal's structure, and relaxing or resizing it with learned potentials"}, "values": {"conductivity_W_per_m_K": 1.5, "conductivity_by_axis_W_per_m_K": {"a": 1.4, "b": 1.4, "c": 1.8}, "isotopically_pure_conductivity_W_per_m_K": 1.6, "conductivity_in_100_nm_grains_W_per_m_K": 1.3, "conductivity_by_axis_within_one_100_nm_grain_W_per_m_K": {"a": 1.2, "b": 1.2, "c": 1.6}, "frequency_below_which_heat_is_carried_in_100_nm_grains_cm-1": {"50%": 51, "90%": 215}, "percent_of_heat_by_the_lowest_three_branches_in_100_nm_grains": 74, "lattice_thermal_diffusivity_mm2_per_s": 0.57, "isochoric_heat_capacity_MJ_per_m3_K": 2.68, "heat_carriers": {"median_free_path_nm": 13, "median_speed_km_per_s": 2.6, "median_lifetime_ps": 4.6, "percent_of_heat_capacity_that_carries_half_the_heat": 0.49}, "frequency_below_which_heat_is_carried_cm-1": {"50%": 45, "90%": 173}, "percent_of_heat_by_frequency_cm-1": {"0 to 50": 55, "50 to 100": 29, "100 to 150": 5, "150 to 200": 3, "200 to 250": 1, "250 to 300": 1, "300 to 350": 1, "350 to 400": 0, "over 400": 5}, "percent_of_heat_by_branch": {"1": 32, "2": 26, "3": 20, "4": 2, "5": 2, "6": 1, "7 to 84": 17}, "modes_that_carry_the_most_heat": [{"branch": 1, "at": "q = (1/5, 0, 1/9)", "equivalent_wavevectors": 12, "frequency_cm-1": 29, "speed_km_per_s": 2.6, "lifetime_ps": 17, "percent_of_heat": 9.9}, {"branch": 3, "at": "q = (1/5, 0, 0)", "equivalent_wavevectors": 6, "frequency_cm-1": 45, "speed_km_per_s": 4.7, "lifetime_ps": 5.0, "percent_of_heat": 5.7}, {"branch": 1, "at": "q = (1/5, 0, 0)", "equivalent_wavevectors": 6, "frequency_cm-1": 24, "speed_km_per_s": 2.8, "lifetime_ps": 14, "percent_of_heat": 5.7}, {"branch": 2, "at": "q = (1/5, 0, 1/9)", "equivalent_wavevectors": 12, "frequency_cm-1": 31, "speed_km_per_s": 2.8, "lifetime_ps": 8.3, "percent_of_heat": 5.6}, {"branch": 3, "at": "q = (0, 0, 1/9)", "equivalent_wavevectors": 2, "frequency_cm-1": 35, "speed_km_per_s": 5.2, "lifetime_ps": 14, "percent_of_heat": 5.0}, {"branch": 3, "at": "q = (1/5, 0, 1/9)", "equivalent_wavevectors": 12, "frequency_cm-1": 57, "speed_km_per_s": 4.6, "lifetime_ps": 2.8, "percent_of_heat": 4.9}, {"branch": 2, "at": "q = (1/5, 0, 0)", "equivalent_wavevectors": 6, "frequency_cm-1": 26, "speed_km_per_s": 2.9, "lifetime_ps": 10, "percent_of_heat": 4.5}, {"branch": 2, "at": "q = (1/5, 1/5, 1/9)", "equivalent_wavevectors": 12, "frequency_cm-1": 45, "speed_km_per_s": 2.8, "lifetime_ps": 6.2, "percent_of_heat": 3.2}], "heat_capacity_weighted_anharmonic_linewidth_percent_of_frequency": 4.3, "cubic_forces_at_classical_thermal_displacements_percent_of_harmonic": 19, "four_phonon_percent_of_heat_carrying_phonons_scattering": 12, "tunnelling_percent_of_conductivity": 31}, "ground_state": {"method": "r²SCAN", "program": "dft", "energy_above_hull_meV_per_atom": 0, "magnetic_order": "none"}, "notes_on_the_results": {"notes": ["The conductivity would be 11% higher without four-phonon scattering, and unchanged in the relaxation-time approximation.", "Our own correction for the longest sound waves, which phono3py's mesh samples poorly, gives 12% of the conductivity.", "The grains' walls are taken to scatter every phonon. The conductivity in grains includes 0.48 W/(m K) of tunnelling, which was calculated again with the walls' scattering added to the modes' widths. The values by axis within one grain include tunnelling.", "Tunnelling isn't calculated again for the mean values without four-phonon scattering and with one isotope of each element, but is held at 0.48 W/(m K).", "By the fitted force constants, the lowest optical mode at Γ is 79 cm⁻¹, with 62% of its kinetic energy on O (31% on O2 and 31% on O3), 26% on Te and 12% on La; and the lowest mode of the waves that double the cell, at M, is 54 cm⁻¹, moving the atoms mostly perpendicular to c, with 67% of its kinetic energy on La, 19% on O and 12% on Te. A mode can be low because its atoms are heavy, so these shares needn't show which atom is held most loosely.", "At 600 K its phonons are strongly damped. Heat then also shifts their frequencies, which is left out, and can change the value by a third or more.", "A separate calculation of its harmonic spectrum, by frozen waves, found no imaginary mode at its own wavevectors."]}, "run_times": {"this_property": ["Drawing of randomly displaced supercells: 2 s on 4 vCPUs (AMD EPYC).", "r²SCAN single point, 54 runs: from 7 s (112 atoms, 2 k-points) to 43 s (140 atoms, 6 k-points) on 16 vCPUs (AMD EPYC), summing to 20 min.", "r²SCAN DFPT permittivity and Born charges with their ground state (28 atoms, 36 k-points, further k-points of its own for the field's response): 22 s on 16 vCPUs (AMD EPYC).", "phono3py and FourPhonon, phonon Boltzmann transport with three-phonon scattering and randomly sampled four-phonon processes, after a fit of force constants to given forces (28 atoms, 225 three-phonon q-points): 3.6 min on 16 vCPUs (AMD EPYC).", "Together these used 6.3 vCPU-hours."]}}